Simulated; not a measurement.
{"formula": "BaAu5Ga3", "space_group": "Cmcm", "property": "relaxed structure and formation energy", "method": {"name": "r²SCAN", "program": "our DFT code", "known_error": "On alloys and other crystals with few anions or none in our tests, it missed measured formation enthalpies by 0.05 eV per atom and volumes by 1.5% on average. Its competing phases and elements may have used any of our builds. Put on one zero, their energies agreed within 0.13 meV per atom in nine of ten, but about one magnetic run in fifty ended in another state."}, "notes": ["The values with spin–orbit coupling rest on a further run, with no atom moved. All the others leave it out. In our tests on six compounds, our DFT code and VASP differed by 0.01 eV per atom on average in the coupling's effect on the formation energy.", "The hull is built from a list of measured and predicted phases of these elements, in the same method. Most of those were relaxed by a learned potential and then loosely by DFT, which in a few left the potential's cell as it was.", "In our tests the cohesive energies of 22 transition metals missed by 0.4 eV per atom on average, and a compound carries its elements' errors in proportion.", "The states at the Fermi level are averaged over about 0.1 eV.", "A label such as Au1 counts that element's sites, in the structure's order.", "The formation energy is relative to bcc Ba, fcc Au and α-Ga.", "Our list of phases has no other structure of this formula, so none was compared."], "values": {"formation_energy_eV_per_atom": -0.452, "energy_above_hull_meV_per_atom": 25, "cohesive_energy_eV_per_atom": 3.53, "band_gap_eV": 0.0, "states_at_fermi_level_per_eV_per_atom": 0.34, "unenhanced_sommerfeld_coefficient_mJ_per_K2_per_mol_of_atoms": 0.8, "density_g_per_cm3": 11.71, "volume_Å3_per_atom": 20.98, "magnetic_order": "none", "formation_energy_with_spin_orbit_eV_per_atom": -0.463, "band_gap_with_spin_orbit_eV": 0.0, "states_at_fermi_level_with_spin_orbit_per_eV_per_atom": 0.34, "dimensions_of_bonding": 3, "is_polar": false, "nearest_neighbours_Å": {"Au–Ga": 2.49, "Ba–Au": 3.59}, "neighbours": {"Ba": "10 Au (4 at 3.59, 4 at 3.65 and 2 at 4.05 Å), 7 Ga (2 at 3.63, 4 at 3.65 and 1 at 3.75 Å) and 2 Ba at 4.15 Å", "Au1": "4 Ga at 2.69 Å and 6 Au (2 at 2.88 and 4 at 2.93 Å)", "Au2": "4 Ga (1 at 2.49, 1 at 2.57 and 2 at 2.76 Å), 5 Au (1 at 2.88, 2 at 3.19 and 2 at 3.31 Å) and 2 Ba at 3.59 Å", "Au3": "4 Ga (1 at 2.64, 2 at 2.70 and 1 at 2.74 Å), 5 Au (1 at 2.71, 2 at 2.93 and 2 at 3.19 Å) and 2 Ba at 3.65 Å", "Ga1": "6 Au (2 at 2.57 and 4 at 2.70 Å) and 3 Ba (2 at 3.63 and 1 at 3.75 Å) [2 more Au at 3.70 Å]", "Ga2": "7 Au at 2.49 to 2.76 Å, 1 Ga at 3.43 Å and 2 Ba at 3.65 Å"}, "lowest_mixture_of_other_formulas": [{"formula": "BaAu5Ga2", "space_group": "Pnma", "share_of_atoms": 0.667, "formation_energy_eV_per_atom": -0.511, "structure_is_by_analogy": true}, {"formula": "AuGa2", "space_group": "Fm-3m", "share_of_atoms": 0.167, "formation_energy_eV_per_atom": -0.225, "structure_is_from": "the Materials Project"}, {"formula": "BaAu3Ga2", "space_group": "Cmcm", "share_of_atoms": 0.167, "formation_energy_eV_per_atom": -0.591, "structure_is_from": "Alexandria"}], "energy_above_that_mixture_meV_per_atom": 25}, "structure": {"cell": {"a": 4.149, "b": 13.463, "c": 13.519}, "sites": [["Ba", "4c", 0, 0.1663, 0.25], ["Au", "4a", 0, 0, 0], ["Au", "8f", 0, 0.1983, 0.5803], ["Au", "8f", 0, 0.4673, 0.1496], ["Ga", "4c", 0, 0.888, 0.25], ["Ga", "8f", 0, 0.3767, 0.5318]], "relaxed_in": "r²SCAN", "before_relaxation": {"source": "a calculated one from the Alexandria database", "space_group": "Cmcm", "cell": {"a": 4.192, "b": 13.638, "c": 13.712}, "sites": [["Ba", "4c", 0, 0.1676, 0.25], ["Au", "4a", 0, 0, 0], ["Au", "8f", 0, 0.1977, 0.5817], ["Au", "8f", 0, 0.4692, 0.1497], ["Ga", "4c", 0, 0.891, 0.25], ["Ga", "8f", 0, 0.3754, 0.5311]]}}, "notes_on_the_results": {"notes": ["DFT reaches this structure both by itself and after a learned potential has taken the relaxation's first steps. No distortion of lower symmetry was looked for, except any that an order of spins or orbitals brings, so the crystal may be unstable against one.", "No lower state came from starting with parallel spins."]}, "run_times": {"relaxation_and_ground_state": ["The learned potential PET-MAD, first guess at the structure, which DFT may not use (18 atoms): 14 s on 4 vCPUs (Intel Xeon).", "Our DFT code, r²SCAN single point, 3 runs (18 atoms): from 43 s (96 k-points, light settings) to 62 s (24 k-points, spin-polarised) on 4 vCPUs (Intel Xeon), summing to 2.7 min.", "Our DFT code, r²SCAN single point, 3 runs (18 atoms): from 16 s (96 k-points, spin-polarised, light settings) to 22 s (240 k-points) on 16 vCPUs (Intel Xeon), summing to 59 s.", "Our DFT code, r²SCAN relaxation, 3 runs (18 atoms): from 23 s (96 k-points, 7 steps) to 32 s (240 k-points, 3 steps) on 16 vCPUs (Intel Xeon), summing to 81 s.", "Our DFT code, r²SCAN single point with band energies (18 atoms, 180 k-points, bands at 130 k-points): 60 s on 16 vCPUs (Intel Xeon).", "Our DFT code, r²SCAN single point with density of states (18 atoms, 96 k-points, 768-point k-mesh for the density of states): 40 s on 16 vCPUs (Intel Xeon).", "Our DFT code, r²SCAN+SOC single point with density of states (18 atoms, 96 k-points, 768-point k-mesh for the density of states): 3.1 min on 16 vCPUs (Intel Xeon).", "Together these used 2.1 vCPU-hours."]}}